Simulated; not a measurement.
{"formula": "Y2AlF9", "space_group": "P-3m1", "property": "Pockels effect", "method": {"name": "the symmetry of the structure as r²SCAN relaxed it, within 0.03 Å", "program": "dft", "known_error": "It is exact for that structure, but the relaxation can lose a weak distortion, and can't find one that the starting structure's symmetry forbids."}, "notes": ["The remaining notes are on the crystal's structure and ground state.", "The gap of a halide in r²SCAN is typically 25 to 35% too narrow, by our tests."], "values": {"largest_r_pm_per_V": 0.0, "largest_n3r_pm_per_V": 0.0, "largest_n3r_over_the_permittivity_along_the_field_pm_per_V": 0.0}, "structure": {"cell": {"a": 5.77, "c": 7.152}, "sites": [["Y", "2d", "1/3", "2/3", 0.309], ["Al", "1a", 0, 0, 0], ["F", "3f", 0.5, 0, 0.5], ["F", "6i", 0.1487, 0.8513, 0.1445]], "relaxed_in": "r²SCAN", "starting_structure": "a calculated one, made by putting other elements into a structure from the Materials Project or the Crystallography Open Database and relaxing it with the learned potential PET-OMat"}, "ground_state": {"method": "r²SCAN", "program": "dft", "energy_above_hull_meV_per_atom": 73, "magnetic_order": "none"}, "notes_on_the_results": {"notes": ["It is zero, since the crystal has an inversion centre.", "The remaining notes are on the crystal's structure and ground state.", "The crystal's relaxation began in space group P321 with 12 atoms in the primitive cell, and ended within 0.03 Å of the higher symmetry of space group P-3m1."]}}